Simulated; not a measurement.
{"defect": "interstitial O", "place": "0.1 Å into the monolayer WS₂ from interface 1, monolayer WS₂ under amorphous HfO₂", "stack": "amorphous HfO₂ on monolayer WS₂", "series": ["interstitial O in a stack of amorphous HfO₂ on monolayer WS₂, by its depth at interface 1, monolayer WS₂ under amorphous HfO₂"], "model": "The clean cell has 198 atoms and is 12.7 × 11.0 Å in the plane. It repeats 6 Å of monolayer WS₂ and 13 Å of amorphous HfO₂, with no vacuum. The periodic stack alternates unstrained monolayer WS₂ with amorphous HfO₂, whose outermost O atoms are 11 Å apart, across van der Waals gaps. One S atom has a weak bond of 2.9 Å to an exposed Hf. The oxide's faces have 2.9 hydroxyl groups per nm². The oxide was melted and quenched alone, between flat walls, on the learned potential NEP89, and then annealed on the learned potential PET-MAD, while a restraint kept the film from polarising along the normal. This one was chosen from 8 that r²SCAN+rVV10 relaxed, by their energies, gaps, built-in fields and odd coordinations. It was made with Mo, of which W then replaced all. r²SCAN+rVV10 aged it by keeping whichever of 294 local disturbances lowered it without ordering the glass further, and relaxed its atoms and its period. It is one model of many possible local structures.", "method": "Plane-wave PAW DFT in our DFT code, with waves that fade out about a cutoff of 510 eV and end at 561, the one k-point (¼, ¼, ¼) and 0.01 eV of Gaussian smearing. The meta-GGA r²SCAN and the screened hybrid HSE06 each relaxed all the atoms, at a fixed lattice. In this stack r²SCAN has rVV10 and HSE06 has D3(BJ), and the others have no dispersion. In the model that corrects for periodic images, the sheet has its bulk crystal's permittivities over one layer's spacing, and a further 0.6 Å of vacuum, with smoothed edges, parts it from the insulator on each side. That width was fitted to the far atoms' potentials in 58 charged states of such stacks with glasses, and in five with h-BN. The learned potential PET-MAD, which knows no charge, relaxed 102 starts near this site and proposed 29 forms. Rough neutral single points, and then the relaxed states' orbitals, suggested which charges could be stable with the Fermi level between about -0.3 and 2.3 eV on HSE06's scale below. No charge past ±4 was tried, nor past ±2 in a cell that differs from the clean one only by an O atom or an added H. r²SCAN relaxed the likeliest forms, and some that were built by rule, with the charge +1, 0, −1 or −2. In each charge that it held, it also relaxed any new form among the lowest two that another learned potential found from those forms and 32 or more distortions. That search had two rounds, whose starts and forms are counted together, repeats included. The second had more and other distortions, and handed up to twice as many forms to r²SCAN. HSE06 relaxed the lowest of them and further starts, with the charge +1, 0, −1 or −2. Each charge's lowest state was then solved again, in every functional, with a free spin and a search for lower electronic states. A charge counts only if it stays at the defect. Its periodic images are removed by this study's own solution of Komsa and Pasquarello's model, with a Gaussian charge and a fitted dipole between layers of calculated permittivity, lined up at the far atoms. As a check, HSE06 relaxed each state again in a cell of twice the area, without that search. A layer's band edges are calculated apart, in the same functional on a k-mesh, and lined up by the potential at its inner atoms. They are the bulk material's, and lack a thin layer's confinement, though a monolayer's are those of the lone sheet. A crystal's have r²SCAN's shift from spin–orbit coupling, which nothing else has, and a glass's lie in the tails of its bands. No energy has vibrations or temperature.", "known_errors": "Against 10 measured levels of dangling bonds at Si and SiC under SiO₂, HSE06 was 0.58 eV off on average (28% of the gap). That failed our check, as it did no better between like cases than predicting no change. On Si its +1/0 levels were on average 0.31 eV too low (28%), and its 0/−1 levels 0.13 eV too high (12%). On SiC those of a C adatom over a second-layer C, which may not be the measured centre, were 2.01 eV too high (62%). Against 46 measured levels of main-group defects in bulk crystals, placed in the middle of such stacks' channels, HSE06 gave a value for 43, and was 0.13 eV off on average (7% of the gap). That missed our marks, but beat predicting no change between like cases. Against 24 measured levels of transition metals placed likewise, HSE06 was 0.18 eV off on average (13% of the gap). That passed our check. Against 9 measured levels in insulators, which are less surely assigned, HSE06 gave a value for 7, and was 0.54 eV off on average (8% of the insulator's calculated gap), mostly too low. That missed our marks, but beat predicting no change between like cases. Against 36 measured valence offsets at insulators, HSE06 was 0.73 eV off on average (36% of their size), mostly too low. That missed our marks, but beat predicting no change between like cases. HSE06's isotropic hyperfine couplings were a median of 22% from 9 measured ones. That missed our marks, but beat predicting no change between like cases. A 4×4 k-mesh moved r²SCAN's formation energies of seven defects by up to 0.03 eV (about 1%) in a stack on Si that is 12 Å wide, and a Si vacancy's by 0.18 eV (about 5%) in one of 11 Å. The search for forms had one round unless the method says two, and it can miss a lower one, above all in a glass. After one round, a harder search put some charge over 0.1 eV lower in r²SCAN in 18 of 70 random defects, by 0.55 eV on average (19% of those formation energies) and up to 1.3. After two, a third round did so in 8 of 50 others, by 0.47 eV on average (23% of those formation energies) and up to 1.0. A state with fewer than two unpaired electrons had our DFT code's light search for lower electronic states, and its standard one lowered none of 180 such states. In 139 defects, VASP's r²SCAN levels on the same structures differed by 0.02 eV on average (0.8% of the first layer's HSE06 gap).", "notes": ["In charge −1 the atoms ended in different forms in HSE06 and r²SCAN, so part of their difference is one of structure.", "In HSE06's charge −2 one of the stack's own H atoms has left its bond (O155–H191), which makes another defect. Its energy and levels include that reaction.", "In charge −1 it lies 0.9 Å into the amorphous HfO₂ from interface 1, monolayer WS₂ under amorphous HfO₂."], "conventions": "Edges, levels and orbitals count from each functional's own valence edge of monolayer WS₂, where that layer comes nearest to the defect. A formation energy has the Fermi level there, and exchanges atoms with O₂ molecules. Atoms keep their numbers in the clean stack. The near atoms' places count from the defect's centre, with z across the layers. Each is at its periodic image nearest that, so a bond may cross the cell's edge. An IAO charge is an atom's charge in our DFT code's intrinsic atomic orbitals. A distortion leaves out any shift of the whole sheet against the film.", "band_edges_eV": {"HSE06": {"monolayer WS₂": {"valence": 0.0, "conduction": 2.07}, "amorphous HfO₂": {"valence": -1.26, "conduction": 4.3}}, "HISS": {"monolayer WS₂": {"valence": 0.0, "conduction": 2.15}, "amorphous HfO₂": {"valence": -1.71, "conduction": 4.64}}, "TASK": {"monolayer WS₂": {"valence": 0.0, "conduction": 1.78}, "amorphous HfO₂": {"valence": -0.72, "conduction": 4.6}}, "r²SCAN": {"monolayer WS₂": {"valence": 0.0, "conduction": 1.71}, "amorphous HfO₂": {"valence": -0.78, "conduction": 3.64}}}, "lowest held charges as the Fermi level rises through the gap of monolayer WS₂": {"HSE06": ["0", "−2"], "HISS": ["0", "−2"], "TASK": ["0", "−2"], "r²SCAN": ["0", "−2"]}, "charge_transition_levels": [{"charges": "0/−1", "eV": {"HSE06": 2.04, "HISS": 2.12, "TASK": 1.99, "r²SCAN": 1.56}, "against monolayer WS₂": {"in the gap": ["HSE06", "HISS", "r²SCAN"], "over the conduction edge": ["TASK"]}, "in_HSE06": {"both_charges_can_be_the_lowest": false, "note": "The two charges differ in their bonds, so the distortion and any relaxation energy include that rebonding, which may have a barrier.", "from the edges of monolayer WS₂, eV": {"over_valence": 2.04, "under_conduction": 0.03}, "from the edges of amorphous HfO₂, eV": {"over_valence": 3.3, "under_conduction": 2.26}, "eV in a cell of twice the area": 2.03}}, {"charges": "0/−2", "eV": {"HSE06": 1.07, "HISS": 1.15, "TASK": 1.05, "r²SCAN": 0.73}, "against monolayer WS₂": {"in the gap": ["HSE06", "HISS", "TASK", "r²SCAN"]}, "in_HSE06": {"both_charges_can_be_the_lowest": true, "note": "The two charges differ in their bonds, so the distortion and any relaxation energy include that rebonding, which may have a barrier.", "from the edges of monolayer WS₂, eV": {"over_valence": 1.07, "under_conduction": 1.0}, "from the edges of amorphous HfO₂, eV": {"over_valence": 2.32, "under_conduction": 3.23}, "eV in a cell of twice the area": 1.06}}, {"charges": "−1/−2", "eV": {"HSE06": 0.09, "HISS": 0.17, "TASK": 0.11, "r²SCAN": -0.1}, "against monolayer WS₂": {"in the gap": ["HSE06", "HISS", "TASK"], "under the valence edge": ["r²SCAN"]}, "in_HSE06": {"both_charges_can_be_the_lowest": false, "mass_weighted_distortion_angstrom_root_u": 13.6, "note": "The two charges differ in their bonds, so the distortion and any relaxation energy include that rebonding, which may have a barrier.", "from the edges of monolayer WS₂, eV": {"over_valence": 0.09, "under_conduction": 1.97}, "from the edges of amorphous HfO₂, eV": {"over_valence": 1.35, "under_conduction": 4.2}, "at the fixed atoms of charge −1": {"vertical_level_eV": 2.4, "relaxation_energy_eV": 2.31}, "eV in a cell of twice the area": 0.1}}], "U = E(q+1) + E(q−1) − 2E(q), in eV, by q": {"−1": {"HSE06": -1.94, "HISS": -1.96, "TASK": -1.89, "r²SCAN": -1.66}}, "charge_states": [{"charge": "0", "formation_energy_eV": {"HSE06": -0.7, "HISS": -0.52, "r²SCAN": -0.81}, "in_HSE06": {"net_spin_moment_mu_B": 0, "atoms": [{"atom": "O199", "bonds_angstrom": {"S18": 1.498}, "iao_charge": -0.89}], "new_bonds_angstrom": {"S18–O199": 1.5}, "largest_move_of_a_host_atom_angstrom": {"within 5 Å": 1.23, "beyond": 0.27}, "included_correction_for_periodic_images_eV": 0.0, "near_atoms_angstrom": {"O199": [0.0, 0.0, 0.0], "S18": [0.04, -0.01, -1.5], "H192": [1.05, -1.41, 0.92], "H191": [1.79, 1.83, 1.12], "Hf53": [-0.79, 1.02, 2.54], "O137": [1.89, -1.72, 1.27], "O155": [1.75, 1.28, 1.91], "O124": [-2.23, -0.46, 2.23], "O157": [0.14, -0.88, 3.14], "S7": [-3.1, -0.02, -1.42], "S21": [-1.52, 2.74, -1.42], "S39": [-1.51, -2.78, -1.42], "W17": [-1.54, -0.95, -2.98], "W32": [0.08, 1.84, -2.97], "S33": [1.66, 2.74, -1.4], "W29": [1.68, -0.95, -2.94], "S30": [3.26, -0.03, -1.39]}}, "change of HSE06's formation energy in a cell of twice the area, eV": 0.01, "higher_forms_without_the_electronic_search": {"r²SCAN": [{"eV_higher": 0.27, "net_spin_moment_mu_B": 0, "new_bonds_angstrom": {"S21–O199": 1.51, "Hf53–O199": 2.44}}, {"eV_higher": 0.54, "net_spin_moment_mu_B": 0, "new_bonds_angstrom": {"S7–O199": 1.48}}, {"eV_higher": 0.88, "net_spin_moment_mu_B": 0, "new_bonds_angstrom": {"Hf53–O199": 2.27, "Hf73–O199": 2.23, "O124–O199": 1.49}}, {"eV_higher": 1.78, "net_spin_moment_mu_B": 0, "new_bonds_angstrom": {"S7–O199": 1.56, "W20–O199": 2.1}}]}}, {"charge": "−1", "formation_energy_eV": {"HSE06": 1.33, "HISS": 1.61, "r²SCAN": 0.75}, "in_HSE06": {"net_spin_moment_mu_B": 1, "atoms": [{"atom": "O199", "bonds_angstrom": {"Hf73": 2.116, "Hf53": 2.168}, "bond_angles_degrees": [92.9], "iao_charge": -0.59}, {"atom": "O124", "bonds_angstrom": {"Hf73": 2.095, "Hf69": 2.109, "Hf53": 2.119}, "bond_angles_degrees": [95.0, 101.6, 163.4], "iao_charge": -0.64, "iao_charge_in_the_clean_stack": -0.79}, {"atom": "Hf73", "bonds_angstrom": {"O178": 2.001, "O170": 2.064, "O105": 2.085, "O124": 2.095, "O157": 2.113, "O199": 2.116}, "iao_charge": 1.52, "iao_charge_in_the_clean_stack": 1.51}, {"atom": "O141", "bonds_angstrom": {"Hf58": 2.08, "Hf79": 2.085, "Hf63": 2.152}, "bond_angles_degrees": [101.9, 103.9, 146.6], "iao_charge": -0.8, "iao_charge_in_the_clean_stack": -0.82}], "new_bonds_angstrom": {"Hf53–O199": 2.17, "Hf58–O159": 2.54, "Hf73–O199": 2.12}, "broken_bonds_angstrom": {"Hf73–O141": 3.13}, "largest_move_of_a_host_atom_angstrom": {"within 5 Å": 0.51, "beyond": 0.34}, "hirshfeld_spins": {"O199": 0.66, "O124": 0.3}, "hyperfine_couplings_MHz": [{"atom": "O199", "isotope": "O-17", "isotropic": -47.9, "principal_values": [-269.1, 62.5, 62.8]}, {"atom": "O124", "isotope": "O-17", "isotropic": -60.3, "principal_values": [-169.6, -5.9, -5.3]}, {"atom": "S18", "isotope": "S-33", "isotropic": 19.1, "principal_values": [18.0, 18.2, 21.0]}, {"atom": "O137", "isotope": "O-17", "isotropic": -2.2, "principal_values": [-4.9, -0.8, -0.8]}], "localised_orbitals": [{"eV": 2.3, "spin": "down", "filling": 0.0, "share_on_the_near_atoms": 0.8, "largest_shares": {"O199": 0.48, "O124": 0.23}}], "included_correction_for_periodic_images_eV": 0.04, "near_atoms_angstrom": {"O199": [-0.95, -0.41, 1.0], "S18": [0.35, -0.11, -1.47], "O137": [1.71, -1.69, 1.34], "O155": [1.7, 1.34, 1.84], "H191": [1.83, 1.93, 1.09], "Hf53": [-0.89, 1.15, 2.51], "H192": [1.64, -2.37, 0.67], "S7": [-2.83, -0.12, -1.43], "S21": [-1.23, 2.63, -1.45], "Hf73": [-1.32, -1.92, 2.43], "O157": [0.14, -0.68, 3.32], "W17": [-1.25, -1.03, -2.99], "S39": [-1.23, -2.86, -1.43], "W32": [0.34, 1.71, -3.02], "O124": [-2.52, -0.2, 2.43], "S33": [1.92, 2.63, -1.47], "W29": [1.92, -1.02, -3.03], "S30": [3.5, -0.13, -1.46], "O170": [0.09, -3.43, 2.46], "O178": [-3.1, -2.67, 1.87], "Hf69": [-4.45, -1.03, 2.29], "O105": [-1.66, -1.95, 4.49], "Hf79": [-0.25, -5.35, 3.2], "O141": [-2.21, -4.73, 3.51], "Hf63": [-4.13, -4.31, 2.62], "Hf58": [-2.76, 5.3, 5.28]}}, "change of HSE06's formation energy in a cell of twice the area, eV": 0.0, "higher_forms_without_the_electronic_search": {"r²SCAN": [{"eV_higher": 0.29, "net_spin_moment_mu_B": 1, "new_bonds_angstrom": {"S21–O199": 1.62, "Hf53–O199": 2.17}}]}}, {"charge": "−2", "formation_energy_eV": {"HSE06": 1.43, "HISS": 1.77, "r²SCAN": 0.65}, "in_HSE06": {"net_spin_moment_mu_B": 0, "atoms": [{"atom": "O199", "bonds_angstrom": {"H191": 0.994, "Hf53": 1.957}, "bond_angles_degrees": [106.6], "iao_charge": -0.83}, {"atom": "Hf53", "bonds_angstrom": {"O199": 1.957, "O183": 1.97, "O124": 2.038, "O110": 2.094, "O120": 2.22, "O157": 2.505}, "iao_charge": 1.56, "iao_charge_in_the_clean_stack": 1.6}, {"atom": "O155", "bonds_angstrom": {"Hf59": 1.985, "Hf70": 2.01}, "bond_angles_degrees": [136.2], "iao_charge": -0.8, "iao_charge_in_the_clean_stack": -0.85}, {"atom": "H191", "bonds_angstrom": {"O199": 0.994}, "iao_charge": 0.36, "iao_charge_in_the_clean_stack": 0.37}], "new_bonds_angstrom": {"Hf52–O143": 2.48, "Hf53–O199": 1.96, "Hf58–O159": 2.56, "H191–O199": 0.99}, "broken_bonds_angstrom": {"Hf53–O155": 3.38, "O155–H191": 1.55}, "largest_move_of_a_host_atom_angstrom": {"within 5 Å": 1.69, "beyond": 0.28}, "included_correction_for_periodic_images_eV": 0.25, "near_atoms_angstrom": {"O199": [0.0, 0.84, 0.95], "S18": [0.46, -0.19, -1.52], "H192": [0.94, -0.92, 1.2], "H191": [0.91, 1.1, 1.25], "O137": [1.73, -1.46, 1.3], "Hf53": [-1.19, 1.16, 2.47], "S7": [-2.72, -0.18, -1.45], "S21": [-1.12, 2.56, -1.46], "O155": [2.17, 1.31, 2.12], "O124": [-2.41, -0.47, 2.27], "O157": [0.01, -0.9, 3.25], "W17": [-1.14, -1.09, -3.02], "S39": [-1.12, -2.91, -1.44], "W32": [0.44, 1.65, -3.05], "S33": [2.02, 2.56, -1.49], "O183": [-2.29, 2.54, 1.59], "Hf70": [3.4, -0.2, 1.64], "W29": [2.03, -1.09, -3.06], "S30": [3.59, -0.18, -1.49], "O120": [0.01, 2.75, 3.42], "O110": [-1.54, 1.03, 4.53], "Hf59": [2.17, 2.79, 3.44]}}, "change of HSE06's formation energy in a cell of twice the area, eV": 0.01, "higher_forms_without_the_electronic_search": {"HSE06": [{"eV_higher": 0.19, "net_spin_moment_mu_B": 0, "new_bonds_angstrom": {"Hf53–O199": 1.98, "H191–O199": 0.96}, "broken_bonds_angstrom": {"S30–Hf70": 3.29, "Hf53–O155": 3.02, "O155–H191": 2.58}}], "r²SCAN": [{"eV_higher": 0.12, "net_spin_moment_mu_B": 0, "new_bonds_angstrom": {"Hf53–O199": 1.95, "Hf58–O159": 2.53, "H191–O199": 0.99}, "broken_bonds_angstrom": {"Hf53–O155": 3.31, "O155–H191": 1.6}}, {"eV_higher": 0.18, "net_spin_moment_mu_B": 0, "new_bonds_angstrom": {"Hf53–O199": 1.97, "H191–O199": 0.97}, "broken_bonds_angstrom": {"S30–Hf70": 3.24, "Hf53–O155": 3.05, "O155–H191": 2.55}}, {"eV_higher": 0.33, "net_spin_moment_mu_B": 0, "new_bonds_angstrom": {"Hf53–O199": 2.1, "Hf58–O159": 2.42, "Hf73–O199": 2.04, "Hf93–O130": 2.71}, "broken_bonds_angstrom": {"Hf53–O155": 2.99, "Hf73–O141": 3.23, "Hf79–O120": 3.01}}, {"eV_higher": 0.73, "net_spin_moment_mu_B": 0, "new_bonds_angstrom": {"Hf53–O199": 2.04, "Hf58–O159": 2.41, "Hf73–O199": 2.0, "Hf93–O130": 2.68}, "broken_bonds_angstrom": {"Hf53–O155": 3.01, "Hf73–O141": 3.38, "Hf79–O120": 2.97}}]}}], "to_add_to_HSE06's_formation_energies_eV": {"with O from amorphous HfO₂ that is in equilibrium with the element Hf": 5.25}, "charges_tried_and_not_held": {"HSE06": {"+1": "a hole lay in the stack's own filled states, wholly or in part"}, "r²SCAN": {"+1": "a hole lay in the stack's own filled states, wholly or in part"}}, "agreement_of_the_functionals": {"formation_energies_of_one_sign": "3 of 3"}, "run_times": ["r²SCAN relaxation in our DFT code (198 atoms): 143 s on 16 vCPUs (AMD EPYC).", "search of the defect's forms with the learned potential PET-MAD, 2 runs (199 atoms): 264 to 395 s each on 16 vCPUs (AMD EPYC, Intel Xeon).", "r²SCAN single point with a search for lower states in our DFT code (198 atoms): 217 s on 16 vCPUs (AMD EPYC).", "r²SCAN rough single points on the proposed forms in our DFT code, 8 runs (199 atoms): 48 to 271 s each on 16 vCPUs (AMD EPYC 9755, Intel Xeon 6975P-C).", "r²SCAN relaxation in our DFT code, 33 runs (198 to 199 atoms): 16 to 37 s each on one H100.", "relaxations with a learned potential, and not DFT, 6 runs (199 atoms): 8 to 19 s each on one shared H100.", "r²SCAN single point with a search for lower states in our DFT code, 5 runs (199 atoms): 16 to 23 s each on one H100.", "HSE06 relaxation in our DFT code (198 atoms): 1,190 s on 16 vCPUs (AMD EPYC).", "HSE06 single point with a search for lower states in our DFT code (198 atoms): 57 s on one H200.", "HSE06 relaxation in our DFT code, 9 runs (199 to 397 atoms): 24 to 204 s each on one H100.", "HSE06 single point with a search for lower states in our DFT code, 4 runs (199 atoms): 55 to 58 s each on one H100.", "HISS single point with a search for lower states in our DFT code, 4 runs (198 to 199 atoms): 70 to 91 s each on one H100.", "TASK single point with a search for lower states in our DFT code, 3 runs (199 atoms): 17 to 26 s each on one H100.", "TASK single point with a search for lower states in our DFT code (198 atoms): 602 s on 16 vCPUs (AMD EPYC).", "HSE06 relaxation in our DFT code (396 atoms): 54 s on one H200."]}